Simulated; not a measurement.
{"series": "Interstitial Ni at the dislocations of AlN", "what_changes": "the dislocation", "about": "These values are gathered from the members' own records, and the series may have further members that aren't given here. A pair of members is compared in the methods that have both. The methods disagree on it if two put it in opposite orders, each by more than any stated margin, and it's otherwise too close to tell if one is within that margin. Signs are counted likewise. A percentage is null where the mean size is within the margin. Agreement between methods doesn't show that they're right.", "quantities": [{"quantity": "the binding energy at the best place found, with the Fermi level at mid-gap unless a note says otherwise, in eV (positive for attraction)", "methods_and_checks": ["Plane-wave PAW DFT, on periodic arrays of dislocations 1 to 4 nm apart. r²SCAN relaxed the structures, and the other methods are single points. This kind of calculation missed its small check against measurements. In Si, r²SCAN binds neutral O 44% and neutral B 90% more strongly than measured, and neutral Au 53% more weakly, though measurements average over sites. A weaker check of sites, mostly against images of nitride alloys, passed with 9 of 10: in eight cases in GaN, AlN and diamond (four from one experiment) r²SCAN puts the solute on the observed side of the core, as its size alone would, and in GaN it picks the dislocation that gathers more Al, but not the one that gathers more Mg. Binding energies in other hosts, and the charge levels, are unchecked."], "members": [{"member": "perfect basal screw dislocation (shuffle set)", "note": "Its charge is 0 at the core and +1 in the perfect crystal.", "r²SCAN": 2.89, "HSE06": 2.23, "dielectric-dependent r²SCAN hybrid": 2.24}, {"member": "threading edge (a-type) dislocation (4 ring)", "note": "Its charge is 0 at the core and +1 in the perfect crystal. Its record lists doubts.", "r²SCAN": 5.17, "HSE06": 4.39, "dielectric-dependent r²SCAN hybrid": 4.52}, {"member": "threading screw (c-type) dislocation", "note": "Its charge is 0 at the core and +1 in the perfect crystal.", "r²SCAN": 6.33, "HSE06": 5.51, "dielectric-dependent r²SCAN hybrid": 5.53}, {"member": "threading mixed (a+c) dislocation", "note": "Its charge is 0 at the core and +1 in the perfect crystal. Its record lists doubts.", "r²SCAN": 5.1, "HSE06": 4.41, "dielectric-dependent r²SCAN hybrid": 4.6}], "agreement": {"margin": 0.03, "all methods": {"on_each_member's_sign": {"agree": 4, "disagree": 0}, "on_each_pair's_order": {"agree": 5, "disagree": 1}}, "HSE06 against r²SCAN": {"on_each_member's_sign": {"agree": 4, "disagree": 0}, "on_each_pair's_order": {"agree": 5, "disagree": 0, "too_close_to_tell": 1}, "mean_difference": -0.738, "mean_absolute_difference_as_percent_of_the_mean_size": 15.1, "mean_absolute_difference_in_changes_between_members_as_percent_of_their_mean_size": 5.5}, "dielectric-dependent r²SCAN hybrid against r²SCAN": {"on_each_member's_sign": {"agree": 4, "disagree": 0}, "on_each_pair's_order": {"agree": 5, "disagree": 1}, "mean_difference": -0.65, "mean_absolute_difference_as_percent_of_the_mean_size": 13.3, "mean_absolute_difference_in_changes_between_members_as_percent_of_their_mean_size": 8.7}}}]}